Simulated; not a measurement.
{"material": "amorphous Hf₅₂Si₄₈ oxynitride with 47% N", "family": "amorphous high-κ oxides", "design": {"base": "Hf", "second": "Si", "second_percent": 48, "third": null, "third_percent": 0, "fourth": null, "fourth_percent": 0, "nitrogen": 47}, "nominal_atomic_percent": {"Hf": 19.85, "N": 29.06, "O": 32.77, "Si": 18.32}, "method": "The learned potential PET-MAD-S 1.6 cooled 6 melts of about 99 atoms (starting temperature 4200 to 4500 K) at 91 to 99 K/ps, with its pressure corrected to DFT's, to 45% of their starting temperature, and then to 300 K in a few ps. r²SCAN+rVV10 then relaxed each glass's atoms and volume at 0 K. Springs kept the hot anions from pairing. So fast a quench leaves more disorder than a real glass has, and the composition may really crystallise or unmix. VASP then calculated the cells in r²SCAN+rVV10 at one k-point, without spin. A cell counts as relaxed if no force is over 0.15 eV/Å. A learned potential proposes how the ions follow a strain or a field, and directions in which it slides are pinned. That can leave one cell's modulus a fifth too high. The moduli are Voigt's averages, an upper bound. Neighbours are counted within 1.32 times the cation's usual distance to its three nearest anions, and their means are over the cations. The mean bond length averages each kind of bond's median. The formation energy is from the elements' crystals and molecules, whose runs had their own cutoff and k-meshes, with no correction. The electrons' responses are plain r²SCAN's. The spectrum is of independent electrons on a finer mesh, with the empty bands raised by HSE06's shift. Tauc's line is fitted where α is 30,000 to 200,000 per cm, and no gap is given where it ends well below the cells' lowest transitions. The index is at 633 nm, from ε∞ in a finite field, with that spectrum's dispersion.", "check_against_measurements": {"summary": "Against measurements on dense films and bulk glasses of oxides and oxynitrides, this method's mean error, and its root-mean-square error in a change, were: density 1% low and 5% (45 cases); Young's modulus 18% low and 21% (29 cases); index 1% high and 3% (34 cases); dielectric constant κ 3% low and 37% (76 cases); Tauc gap 13% low and 23% (31 cases, and 1 with no value). Over amorphous materials of all sorts, they were 1% high and 2% for 50 bond lengths, and 1% high and 13% for 53 coordination numbers. No formation energy or thermal conductivity was compared.", "properties": {"density": {"bar": "met", "least_change_taken_as_resolved": "12%"}, "Young's modulus": {"bar": "missed, with an error in a change of 21% (23% among films), against a bar of 11% and 64% for predicting no change", "least_change_taken_as_resolved": "26%"}, "refractive index": {"bar": "missed, with an error in a change of 4.1% among films, against a bar of 3.5% and 19% for predicting no change", "least_change_taken_as_resolved": "7%"}, "dielectric constant κ": {"bar": "missed, with an error in a change of 37% (45% among films), against a bar of 15% and 90% for predicting no change", "least_change_taken_as_resolved": "57%"}, "Tauc gap": {"bar": "missed, with an error in a change of 23%, against a bar of 9% and 39% for predicting no change", "least_change_taken_as_resolved": "26%"}, "mean bond length": {"bar": "missed, with an error in a change of 2.7% among films, against a bar of 2% and 22% for predicting no change", "least_change_taken_as_resolved": "4%"}, "mean coordination number": {"bar": "missed, with an error in a change of 13% (15% among films), against a bar of 10% and 69% for predicting no change", "least_change_taken_as_resolved": "17%"}}}, "density_g_per_cm3": {"mean": 6.672, "standard_error": 0.077, "cells": 6}, "youngs_modulus_gpa": {"mean": 152.18, "standard_error": 4.7, "cells": 6}, "refractive_index": {"mean": 2.11, "standard_error": 0.017, "cells": 4}, "static_dielectric_constant": {"mean": 13.343, "standard_error": 0.512, "cells": 4}, "tauc_gap_ev": {"mean": 3.777, "standard_error": 0.088, "cells": 4}, "mean_coordination": {"mean": 4.965, "standard_error": 0.009, "cells": 6}, "mean_bond_length_angstrom": {"mean": 1.963, "standard_error": 0.002, "cells": 6}, "formation_energy_ev_per_atom": {"mean": -2.373, "standard_error": 0.007, "cells": 6}, "reuss_lower_bound_on_youngs_modulus_gpa": 141.518, "neighbours": {"Hf": {"N": {"number": 2.863, "median_distance_angstrom": 2.158}, "O": {"number": 2.983, "median_distance_angstrom": 2.111}}, "N": {"Hf": {"number": 1.948, "median_distance_angstrom": 2.158}, "Si": {"number": 1.512, "median_distance_angstrom": 1.724}}, "O": {"Hf": {"number": 1.799, "median_distance_angstrom": 2.111}, "Si": {"number": 0.918, "median_distance_angstrom": 1.653}}, "Si": {"N": {"number": 2.385, "median_distance_angstrom": 1.724}, "O": {"number": 1.633, "median_distance_angstrom": 1.653}}}, "spectrum": {"note": "Near and below the gap it includes the defect states that so fast a quench leaves.", "photon_energy_ev": [2.8, 3.3, 3.8, 4.3, 4.8, 5.3, 5.8, 6.3, 6.8], "epsilon_2": [0.0, 0.0, 0.085, 0.251, 0.848, 1.604, 2.466, 3.231, 3.602]}, "notes_on_the_results": {"remarks": ["HSE06's highest filled and lowest empty levels at Γ, which may be a defect's, lie 3.67, 3.85, 3.57, 3.71 eV apart in the cells. It puts the six levels on each side of the gap 0.88 eV further apart, on average, than r²SCAN does.", "Tauc's line is fitted to the cells' mean r²SCAN spectrum of independent electrons, raised by that much, where α is 30,000 to 200,000 cm⁻¹. α first reaches 10,000 cm⁻¹ at 3.90 eV and 100,000 cm⁻¹ at 4.90 eV.", "The cells' own indices are 2.104, 2.125, 2.144, 2.066, and those cells' mean density is 6.637 g/cm³."]}, "run_times": ["melt and quench on the learned potential PET-MAD-S 1.6 (with VASP's single points, to correct its pressure), 6 runs (97 to 102 atoms): 5,760 to 6,127 s each on 4 vCPUs (AMD EPYC).", "r²SCAN+rVV10 relaxation in VASP, 6 runs (97 to 102 atoms): 303 to 1,045 s each on 16 vCPUs (AMD EPYC, Intel Xeon).", "r²SCAN response to a field in VASP, 4 runs (97 to 102 atoms): 1,147 to 2,060 s each on 16 vCPUs (AMD EPYC, Intel Xeon).", "r²SCAN+rVV10 force constants in VASP, 4 runs (97 to 102 atoms): 508 to 687 s each on 16 vCPUs (AMD EPYC, Intel Xeon).", "r²SCAN+rVV10 elastic constants in VASP, 6 runs (97 to 102 atoms): 770 to 1,124 s each on 16 vCPUs (AMD EPYC, Intel Xeon).", "HSE06 levels in VASP, 4 runs (97 to 102 atoms): 144 to 186 s each on 16 vCPUs (AMD EPYC, Intel Xeon).", "r²SCAN optical spectrum in VASP, 4 runs (97 to 102 atoms): 379 to 738 s each on 16 vCPUs (AMD EPYC, Intel Xeon)."]}